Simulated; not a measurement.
{"formula": "Ga3Al8", "space_group": "C2/m", "property": "orbital make-up of the electronic states", "method": {"name": "r²SCAN, with Löwdin's projections of the states", "program": "our DFT code", "known_error": "In our tests on 61 crystals, our DFT code and VASP agreed within 0.05 eV on a centre and 1 point on a share nine times in ten, but another choice of orbitals often changes a share by 10 to 60% of itself, and typically moves a centre by 0.1 eV, or by 0.3 for an early metal's d and 0.7 for a metal's p."}, "notes": ["Our DFT code projects the states on free atoms' orbitals, made orthogonal by Löwdin's method, and our own script averages over energy, so counts and shares are approximate.", "A shell's centre is the mean energy of the middle 80% of its filled states, over all its element's atoms, and its marks are the means around their 10% and 90% points. Its count includes its share of the bonds, so a formally empty shell has one too.", "Energies are from the Fermi level, and states are counted down to −17 eV. A shell may have gaps between its marks, so its centre is a mean and needn't be a level. Weight in a distant band can pull a mark far out, and the centre too.", "Densities of states are of both spins, and are converged to about 5%, except beside narrow peaks and in dips. Those at the Fermi level are averaged over about 0.1 eV, so beside a steep edge they take in its tail.", "The rest of the states lies in shells that aren't named, such as most elements' outer s, or in no orbital, as between the atoms."], "caution": "The crystal's structure or ground state is in some doubt; see the notes after the results.", "values": {"filled_shells": {"Ga 4s": {"electrons_per_atom": 1.1, "centre_eV": -5.75, "lower_mark_eV": -10.6, "upper_mark_eV": -1.1}, "Ga 4p": {"electrons_per_atom": 2.1, "centre_eV": -4.48, "lower_mark_eV": -9.3, "upper_mark_eV": -0.8}, "Al 3p": {"electrons_per_atom": 2.0, "centre_eV": -4.68, "lower_mark_eV": -9.5, "upper_mark_eV": -0.9}}, "states_at_the_fermi_level_per_eV_per_atom": 0.36, "mean_states_per_eV_per_atom_in_ranges_from_the_fermi_level": {"−1.5 to 0 eV": 0.35, "−0.3 to 0 eV": 0.35, "0 to 0.3 eV": 0.37, "0 to 1.5 eV": 0.38}, "shares_at_the_fermi_level_percent": {"Al 3p": 44, "Ga 4p": 18, "Ga 4s": 9, "the rest": 29}, "states_at_the_fermi_level_per_eV_per_atom_of_its_element": {"Ga 4s": 0.11, "Ga 4p": 0.23, "Al 3p": 0.22}}, "structure": {"cell": {"a": 9.078, "b": 3.958, "c": 11.641, "beta": 121.57}, "sites": [["Ga", "2a", 0, 0, 0], ["Ga", "4i", 0.2613, 0, 0.8141], ["Al", "4i", 0.099, 0, 0.2746], ["Al", "4i", 0.1794, 0, 0.5435], ["Al", "4i", 0.3682, 0, 0.0916], ["Al", "4i", 0.4611, 0, 0.3654]], "relaxed_in": "r²SCAN", "starting_structure": "a calculated one from the Alexandria database"}, "ground_state": {"method": "r²SCAN", "program": "our DFT code", "energy_above_hull_meV_per_atom": 54, "magnetic_order": "none"}, "notes_on_the_results": {"notes": ["Within 1.5 eV of the Fermi level the density of states, per eV and atom and averaged over about 0.1 eV, is highest (0.41) at +1.25 eV. Within 1.5 eV of the Fermi level it is lowest (0.33) at the lower end of that range.", "The remaining notes are on the crystal's structure and ground state.", "The crystal's relaxation moved far from the starting structure."]}, "run_times": {"this_property": ["Our DFT code, r²SCAN single point with density of states (11 atoms, 10×10×10 k-mesh, 19×19×19 k-mesh for the density of states): 46 s on 16 vCPUs (AMD EPYC)."]}}